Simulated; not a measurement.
{"formula": "CsPaSe2", "space_group": "P2_1/m", "property": "plasma frequency and Fermi velocity", "method": {"name": "r²SCAN+rVV10", "program": "The DFT code and BoltzTraP2 26.3.1", "known_error": "In our tests on 28 metals, its plasma frequencies missed the measured ones by 13% in the median and were mostly too high, most of all in the magnets Fe and FeSn, at 1.7 and 2.6 times the measured."}, "notes": ["BoltzTraP2 interpolated the bands from 600 irreducible k-points. The sums over the Fermi surface are at 300 K, without spin–orbit coupling. The plasma frequency is Drude's, unscreened. All electrons are taken to have one mean free path λ, which isn't calculated. Correlations that make electrons heavier are left out.", "In reality an actinide's 5f bands are much changed by spin–orbit coupling and by correlation, which are left out, so these figures are only a rough guide wherever those bands reach the Fermi level.", "These are the figures of the magnetic order that is given, and can change much with that order.", "The remaining notes are on the crystal's structure and ground state.", "Few compounds of Pa have been made, so a missing competing phase is likelier than usual.", "A partly filled 5f shell has several states in r²SCAN, and a calculation can end in one that is up to 0.1 eV per atom above the lowest, with another gap and another ranking of the magnetic orders. An order of the 5f electrons can distort a crystal far more here than it really does: in our tests it strained a cubic one by 3.5%.", "r²SCAN puts the filled 5f levels of protactinium too high and the empty ones too low, which can close a gap, and then makes its magnetic order unreliable.", "r²SCAN+rVV10 can give a metal moments that are too large, or that the real one lacks, and can choose the wrong order."], "caution": "The crystal's structure or ground state is in some doubt; see the notes after the results.", "structure": {"cell": {"a": 7.127, "b": 4.095, "c": 8.803, "beta": 90.4}, "sites": [["Cs", "2e", 0.2346, 0.25, 0.4903], ["Pa", "2e", 0.2783, 0.25, 0.9956], ["Se", "2e", 0.5874, 0.25, 0.2159], ["Se", "2e", 0.9187, 0.25, 0.8233]], "relaxed_in": "r²SCAN+rVV10", "starting_structure": "a calculated one, made by putting other elements into a structure from the Materials Project or the Crystallography Open Database and relaxing it with the learned potential PET-OMat"}, "values": {"plasma_frequency_eV": 0.66, "rms_fermi_velocity_1e5_m_per_s": 0.98, "resistivity_times_mean_free_path_1e-16_ohm_m2": 143, "lowest_plasma_frequency_eV": 0.28, "highest_plasma_frequency_eV": 0.93, "resistivity_times_mean_free_path_along_best_axis_1e-16_ohm_m2": 74.9, "resistivity_times_mean_free_path_along_worst_axis_1e-16_ohm_m2": 427, "spin_polarisation_of_current_percent": 97}, "ground_state": {"method": "r²SCAN+rVV10", "program": "dft", "energy_above_hull_meV_per_atom": 55, "magnetic_order": "ferromagnetic", "kind_of_order_is_decided_in_this_method": false}, "notes_on_the_results": {"notes": ["The plasma frequency is 0.93 eV along b, 0.61 normal to the bc plane and 0.28 along c, with a root mean square of 0.66.", "The resistivity times λ is 74.9 × 10⁻¹⁶ Ω m² along b, 188 at 7° from the normal to the bc plane and 427 at 7° from c, with a harmonic mean of 143.", "The mean plasma frequency is 0.66 eV for the majority spin and 0.08 eV for the minority spin, which add in squares. In these sums the two spins have 0.56 and 0.00 states per eV and atom. With one relaxation time, the current's spin polarisation is 97%, in favour of the majority spin.", "The remaining notes are on the crystal's structure and ground state.", "The crystal's relaxation began in space group P-3m1 with 4 atoms in the primitive cell, and didn't keep that symmetry.", "The ground state's moments on protactinium are the spins alone, without the orbital moments that spin–orbit coupling brings. The real moments on protactinium, and their order, may be quite different, or they may vanish.", "The magnetic order is undecided, since an order that lay near or below parallel spins in rougher runs has no final run on this structure."]}, "run_times": {"this_property": ["r²SCAN+rVV10 single point with band energies, 5 runs (8 atoms, 320 k-points, spin-polarised): from 22 s (bands at 226 k-points) to 48 s (bands at 600 k-points) on 16 vCPUs (AMD EPYC), summing to 2.6 min.", "BoltzTraP2, band interpolation and Boltzmann transport, 3 runs (8 atoms, 9 bands): from 3 s (84 irreducible k-points) to 5 s (600 irreducible k-points) on 4 vCPUs (AMD EPYC), summing to 11 s.", "Together these used 42 vCPU-minutes."]}}